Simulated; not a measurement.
{"formula": "CsHoZnSe3", "space_group": "Cmcm", "property": "orbital make-up of the electronic states", "method": {"name": "r²SCAN+rVV10, with Löwdin's projections of the states", "program": "our DFT code", "known_error": "In our tests on 61 crystals, our DFT code and VASP agreed within 0.05 eV on a centre and 1 point on a share nine times in ten, but another choice of orbitals often changes a share by 10 to 60% of itself, and typically moves a centre by 0.1 eV, or by 0.3 for an early metal's d and 0.7 for a metal's p."}, "notes": ["Our DFT code projects the states on free atoms' orbitals, made orthogonal by Löwdin's method, and our own script averages over energy, so counts and shares are approximate.", "A shell's centre is the mean energy of the middle 80% of its filled states, over all its element's atoms, and its marks are the means around their 10% and 90% points. Its count includes its share of the bonds, so a formally empty shell has one too.", "In our tests against measurement (in arXiv:1505.05245 and arXiv:2007.11150), r²SCAN put the d states of Zn and Cd 1.6 to 3.2 eV too high.", "Energies are from the valence-band top, and states are counted down to −17 eV. A shell may have gaps between its marks, so its centre is a mean and needn't be a level. Weight in a distant band can pull a mark far out, and the centre too.", "The shares of the highest filled and the lowest empty state are means over any states that are degenerate with them. Those within 0.3 eV can differ, since a flatter band nearby can outweigh that state.", "The rest of the states lies in shells that aren't named, such as most elements' outer s, or in no orbital, as between the atoms. Most metals' empty p shells aren't projected on, so their neighbours' counts and shares take in part of that weight.", "The empty d shell of Cs isn't projected on, so the other atoms' shares take in part of that weight.", "The d shell of Ho is wide enough to take in part of the neighbours' states, so its weight in the filled states can be too high.", "These states are calculated without spin–orbit coupling, which would split Cs 5p and Se 4p.", "The remaining notes are on the crystal's structure and ground state.", "Ho is calculated as trivalent, with its 4f electrons held in the core, so their moment and levels are left out. Its PAW file is pslibrary's, regenerated with an added f projector that was set by agreement with VASP.", "The gap in r²SCAN+rVV10 is usually too narrow, but the 4f levels that are left out, above all Pr's and Tb's, can really lie inside a wide gap, and make the real one narrower still."], "values": {"filled_shells": {"Cs 5p": {"electrons_per_atom": 6.0, "centre_eV": -7.96, "lower_mark_eV": -8.3, "upper_mark_eV": -7.7}, "Ho 5d": {"electrons_per_atom": 1.9, "centre_eV": null, "lower_mark_eV": null, "upper_mark_eV": -1.2}, "Zn 3d": {"electrons_per_atom": 10.0, "centre_eV": -6.44, "lower_mark_eV": -6.5, "upper_mark_eV": -6.3}, "Se 4p": {"electrons_per_atom": 4.9, "centre_eV": -1.82, "lower_mark_eV": -3.9, "upper_mark_eV": -0.6}}, "shares_within_0.3_eV_of_the_valence_band_top_percent": {"Se 4p": 95, "Zn 3d": 2, "Ho 5d": 2, "the rest": 2}, "shares_within_0.3_eV_of_the_conduction_band_bottom_percent": {"Ho 5d": 64, "Se 4p": 10, "the rest": 26}, "shares_of_the_highest_filled_state_percent": {"Se 4p": 97, "Zn 3d": 2, "the rest": 1}, "shares_of_the_lowest_empty_state_percent": {"Ho 5d": 67, "Se 4p": 7, "the rest": 26}}, "structure": {"cell": {"a": 4.105, "b": 15.796, "c": 10.836}, "sites": [["Cs", "4c", 0, 0.2588, 0.25], ["Ho", "4a", 0, 0, 0], ["Zn", "4c", 0, 0.5407, 0.25], ["Se", "4c", 0, 0.946, 0.25], ["Se", "8f", 0, 0.3813, 0.5572]], "relaxed_in": "r²SCAN+rVV10", "starting_structure": "a measured one from the Crystallography Open Database"}, "ground_state": {"method": "r²SCAN+rVV10", "program": "our DFT code", "energy_above_hull_meV_per_atom": 0, "magnetic_order_without_4f_moments": "none"}, "notes_on_the_results": {"notes": ["Part of Ho 5d lies far down, among the s bands, which pull its lower mark down to −11.6 eV, and can pull its centre too, which comes out at −3.21 eV, so neither is given as a value.", "The highest energy at which Cs 5p holds most of the states is −7.60 eV, and the next band begins 1.00 eV above that."]}, "run_times": {"this_property": ["Our DFT code, r²SCAN+rVV10 single point with density of states (12 atoms, 147 k-points, 980-point k-mesh for the density of states): 44 s on 16 vCPUs (AMD EPYC)."]}}